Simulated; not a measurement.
{"formula": "DyNi4B", "space_group": "P6/mmm", "property": "relaxed structure and formation energy", "method": {"name": "r²SCAN", "program": "our DFT code", "known_error": "On compounds of trivalent lanthanides with 4f in the core in our tests, it missed measured volumes by 1.5% and five formation enthalpies by 0.1 eV per atom on average. Its competing phases and elements may have used one too. Put on one zero, their energies agreed within 0.13 meV per atom in nine of ten, but about one magnetic run in fifty ended in another state."}, "notes": ["A learned potential took the relaxation's first steps, and DFT finished it. No distortion of lower symmetry was looked for, except any that an order of spins or orbitals brings, so the crystal may be unstable against one.", "The hull is built from a list of measured and predicted phases of these elements, in the same method. Most of those were relaxed by a learned potential and then loosely by DFT, which in a few left the potential's cell as it was.", "The states at the Fermi level are averaged over about 0.1 eV.", "A label such as Dy1 counts that element's sites, in the structure's order.", "Dy is calculated as trivalent, with its 4f electrons held in the core, so their moment and levels are left out. Its PAW file is pslibrary's, regenerated with an added f projector that was set by agreement with VASP.", "Holding 4f in the core leaves false steps in formation energy from one lanthanide to the next. The energy above the hull mostly cancels these steps. A frozen 4f shell overstates the lanthanides' contraction. In our r²SCAN tests against measured cells, insulators' volumes were typically 2% too large with Pr or Nd and 1 to 2% too small with Dy to Tm, against 0.5% too large with Y, La or Lu."], "caution": "Some of these results are doubtful; see the notes after them.", "structure": {"cell": {"a": 4.93, "c": 6.88}, "sites": [["Dy", "1a", 0, 0, 0], ["Dy", "1b", 0, 0, 0.5], ["Ni", "2c", "1/3", "2/3", 0], ["Ni", "6i", 0.5, 0, 0.2915], ["B", "2d", "1/3", "2/3", 0.5]], "relaxed_in": "r²SCAN", "before_relaxation": {"source": "a calculated one from the Materials Project", "space_group": "P6/mmm", "cell": {"a": 4.988, "c": 6.956}, "sites": [["Dy", "1a", 0, 0, 0], ["Dy", "1b", 0, 0, 0.5], ["Ni", "2c", "1/3", "2/3", 0], ["Ni", "6i", 0.5, 0, 0.2927], ["B", "2d", "1/3", "2/3", 0.5]]}}, "values": {"formation_energy_eV_per_atom": -0.49, "energy_above_hull_meV_per_atom": 0, "band_gap_eV": 0.0, "states_at_fermi_level_per_eV_per_atom": 0.37, "unenhanced_sommerfeld_coefficient_mJ_per_K2_per_mol_of_atoms": 0.87, "density_g_per_cm3": 9.36, "volume_Å3_per_atom": 12.07, "magnetic_order_without_4f_moments": "none", "dimensions_of_bonding": 3, "is_polar": false, "nearest_neighbours_Å": {"Ni–B": 2.02, "Ni–Ni": 2.46, "Dy–B": 2.85, "Dy–Ni": 2.85}, "neighbours": {"Dy1": "18 Ni (6 at 2.85 and 12 at 3.18 Å) and 2 Dy at 3.44 Å", "Dy2": "6 B at 2.85 Å, 12 Ni at 2.85 Å and 2 Dy at 3.44 Å", "Ni1": "9 Ni (6 at 2.46 and 3 at 2.85 Å) and 3 Dy at 2.85 Å", "Ni2": "2 B at 2.02 Å (90° apart), 6 Ni (2 at 2.46 and 4 at 2.47 Å) and 4 Dy (2 at 2.85 and 2 at 3.18 Å) [1 more Ni at 2.87 Å]", "B": "6 Ni at 2.02 Å and 3 Dy at 2.85 Å [BNi₆Dy₃ tricapped trigonal prism]"}, "lowest_mixture_of_other_formulas": [{"formula": "Dy5Ni19B6", "space_group": "P6/mmm", "share_of_atoms": 0.625, "formation_energy_eV_per_atom": -0.491, "structure_is_by_analogy": true}, {"formula": "Dy3Ni13B2", "space_group": "P6/mmm", "share_of_atoms": 0.375, "formation_energy_eV_per_atom": -0.429, "structure_is_from": "the Materials Project"}], "energy_above_that_mixture_meV_per_atom": -22}, "notes_on_the_results": {"notes": ["The formation energy is relative to hcp Dy (taken without spin, though weak 5d moments would lower it by about 20 meV per atom), ferromagnetic fcc Ni and α-rhombohedral B.", "Another structure of this formula, one built by analogy with a form of NdNi₄B, in space group Imma, lies 1 meV per atom above the crystal, which counts as a tie, and has nearly the same volume.", "The relaxed crystal is itself among the listed phases, one from the Materials Project, and the Materials Project or the COD lists a sample in its space group.", "No lower state came from starting with parallel or opposed spins."]}, "run_times": {"relaxation_and_ground_state": ["The learned potential PET-OMat, first guess at the structure, which DFT may not use (12 atoms): 9 s on 4 vCPUs (AMD EPYC).", "Our DFT code, r²SCAN single point, 10 runs (12 atoms): from 8 s (240 k-points, light settings) to 18 s (245 k-points, spin-polarised, light settings) on 4 vCPUs (AMD EPYC), summing to 2.2 min.", "Our DFT code, r²SCAN single point, 4 runs (24 atoms, spin-polarised, light settings): from 8 s (147 k-points) to 20 s (144 k-points) on 16 vCPUs (AMD EPYC), summing to 56 s.", "Our DFT code, r²SCAN relaxation (12 atoms, 384 k-points, 7 steps): 10 s on 16 vCPUs (AMD EPYC).", "Our DFT code, r²SCAN single point with band energies (12 atoms, 384 k-points, bands at 146 k-points): 14 s on 16 vCPUs (AMD EPYC).", "Together these used 31 vCPU-minutes."]}}